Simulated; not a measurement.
{"formula": "Ca4Te3S", "space_group": "P2/c", "property": "band gap", "method": {"name": "HSE06, without phonons or spin–orbit coupling, but for the values that name the coupling", "program": "dft", "known_error": "In our tests on 150 semiconductors to which it gave 1 to 4 eV, HSE06 missed the measured gap by 0.3 eV on average, and was up to about 1 eV too narrow in ionic ones."}, "notes": ["The change that spin–orbit coupling makes to the gap is from HSE06 made self-consistent with it.", "In our tests on 16 gaps under 4 eV, HSE06 with the coupling was 0.2 eV narrower than measured on average, and it can be 1 eV narrower in an ionic crystal."], "structure": {"cell": {"a": 7.588, "b": 8.762, "c": 7.561, "beta": 109.51}, "sites": [["Ca", "4g", 0.2569, 0.1373, 0.0126], ["Ca", "4g", 0.2701, 0.3855, 0.4957], ["Te", "2e", 0, 0.1262, 0.25], ["Te", "2e", 0, 0.6234, 0.25], ["Te", "2f", 0.5, 0.8733, 0.25], ["S", "2f", 0.5, 0.3797, 0.25]], "relaxed_in": "r²SCAN+rVV10", "starting_structure": "a calculated one from the Alexandria database"}, "values": {"band_gap_eV": 2.26, "gap_type": "direct", "valence_top_at": "Γ", "conduction_bottom_at": "Γ", "least_direct_gap_eV": 2.26, "band_gap_with_spin_orbit_eV": 2.02, "least_direct_gap_with_spin_orbit_eV": 2.02}, "ground_state": {"method": "r²SCAN+rVV10", "program": "dft", "energy_above_hull_meV_per_atom": 45, "band_gap_eV": 1.83, "band_gap_with_spin_orbit_eV": 1.61, "magnetic_order": "none"}, "run_times": {"this_property": ["HSE06 single point with band energies (16 atoms, 3×3×3 k-mesh, bands at 4 k-points): 47 s on 16 vCPUs (AMD EPYC).", "HSE06 single point (16 atoms, 8 k-points): 11 s on 16 vCPUs (AMD EPYC).", "HSE06+SOC single point (16 atoms, 8 k-points): 1.8 min on 16 vCPUs (AMD EPYC).", "Together these used 43 vCPU-minutes."]}}